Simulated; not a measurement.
{"formula": "BaB2S4", "space_group": "Cccm", "property": "spin–orbit splittings at the band edges", "method": {"name": "r²SCAN with spin–orbit coupling", "program": "dft", "known_error": "In our tests on 11 semiconductors with no atom heavier than tellurium, r²SCAN's split-off energies were typically 5% under the measured ones (in Carrier and Wei, arXiv:cond-mat/0403409), while its gaps are usually too narrow, and its spin splittings have had only one test against measurement (Sakano et al., arXiv:1205.3005)."}, "notes": ["The bands, and so the gap, were made self-consistent with spin–orbit coupling, with no atom moved.", "The crystal has an inversion, which with time reversal keeps every level twofold, so no band's spins are split.", "Coordinates of k are in the reciprocal axes of the conventional cell.", "The remaining notes are on the crystal's structure and ground state.", "The gap in r²SCAN is typically 20 to 30% too narrow, by our tests."], "caution": "The crystal's structure or ground state is in some doubt; see the notes after the results.", "structure": {"cell": {"a": 5.219, "b": 10.753, "c": 10.772}, "sites": [["Ba", "4a", 0, 0, 0.25], ["B", "8l", 0.0001, 0.252, 0], ["S", "8k", 0.25, 0.25, 0.133], ["S", "8l", 0.2481, 0.8832, 0]], "relaxed_in": "r²SCAN", "starting_structure": "a calculated one from the Alexandria database"}, "values": {"r²SCAN_gap_without_the_coupling_eV": 2.61, "r²SCAN_gap_with_the_coupling_eV": 2.58, "valence_top_at": "Γ", "conduction_bottom_at": "zone-boundary point k = (0, 1, 0)", "valence_spin_splitting_meV": 0, "valence_spin_splitting_coefficient_α_eV_Å": 0, "conduction_spin_splitting_meV": 0, "conduction_spin_splitting_coefficient_α_eV_Å": 0}, "ground_state": {"method": "r²SCAN", "program": "dft", "energy_above_hull_meV_per_atom": 30, "magnetic_order": "none"}, "notes_on_the_results": {"notes": ["Without the coupling, neither edge is a threefold level that lies clear of the other bands, so no split-off energy is given.", "The remaining notes are on the crystal's structure and ground state.", "The crystal lies 30 meV per atom above another structure of this formula, a measured one (COD 1510637) in space group Cc."]}, "run_times": {"this_property": ["r²SCAN+SOC single point with band energies (14 atoms, 48 k-points, with a search for the band edges over many further k-points): 15 s on 16 vCPUs (AMD EPYC)."]}}